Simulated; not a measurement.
{"material": "amorphous SiO₂/largely crystalline HfO₂ with an oxide layer of 50% Al and 50% Sn", "family": "dipole layers between amorphous silica and largely crystalline hafnia", "design": {"dopant": "Al", "codopant": "Sn", "share": 50}, "added_cations_1e14_per_cm2": {"Al": 3.63, "Sn": 3.63}, "method": "Learned potentials made this structure. NEP89 quenched the two films, and PET-MAD relaxed them, and then, with every mass set to 25 u, melted the middle of the stack at 5000 K, held it at 3200 K for 4.5 ps, cooled it to 1400 K in 9 ps and then to 100 K, and relaxed it. r²SCAN at 500 eV (PAW, Γ point, dipole correction) then relaxed it for up to 12 steps, towards 0.12 eV/Å. Atoms tagged 0 stayed where the potentials put them, and those tagged 2 moved as one body. The undoped stacks' and crystalline oxides' values were calculated beforehand in the DFT code, with the same PAW files. A threshold shift is the vacuum step of a blank, which is the same stack with a layer of HfO₂, less this stack's.", "check_against_measurements": "This method missed its check: for six elements, differences between mean shifts were 0.32 V off, where 0.25 was allowed and predicting no change gives 0.44. That supports a large change's direction, and not its size. The other quantities are unchecked. Measured with Al alone, in other stacks: +40 mV for each 10¹⁴/cm² (Suarez-Segovia et al., IEEE Electron Device Letters), and +0.12 V for 0.56 nm of its oxide (Zheng et al., IEEE Transactions on Electron Devices, 2022). No measured shift was compared for Sn.", "limits": "There is no silicon channel, gate metal or fixed charge, and the layer was put at the interface by hand. The potentials have no explicit long-range electrostatics. PET-MAD's energies favour large dipoles more than r²SCAN's do, so it probably exaggerates differences between layers. The slab's free faces can set its gap. The melt's height is fixed by an assumed volume for each oxide, which the added thickness mostly repeats.", "note": "This is one small glass. Its step scatters from glass to glass by 0.6 to 1.2 V, depending on the layer, so only the mean of many is a prediction. A state's shares are as the DFT code divides it among the atoms, and another division would give other shares.", "zero_of_the_shifts": "The blank only adds HfO₂ to HfO₂, which should shift nothing, yet its vacuum step lies 0.26 ± 0.05 V from that of the stack with no layer, for an unknown cause. So the zero of these shifts is unsure by about that much, and those from the blank were mostly more negative than the measured ones.", "threshold_shift_of_all_cells_V": {"mean": 0.034, "standard_error": 0.079, "cells": 118, "mean_from_the_stack_with_no_layer": 0.298}, "r2SCAN": {"vacuum_step_hafnia_less_silica_eV": -2.004, "slab_gap_eV": 3.219, "highest_filled_state_shares": {"Si": 0.02, "O": 0.96, "Hf": 0.0, "Al": 0.01, "Sn": 0.0}, "lowest_empty_state_shares": {"Si": 0.01, "O": 0.56, "Hf": 0.1, "Al": 0.02, "Sn": 0.3}, "threshold_shift_V": 0.091, "largest_force_left_eV_per_angstrom": 0.093, "dopants": {"Al": {"effective_coordination_number": 4.17, "oxygen_bond_angstrom": 1.812, "share_of_its_oxygens_on_Si": 0.56, "share_of_its_oxygens_on_Hf": 0.38}, "Sn": {"effective_coordination_number": 5.36, "oxygen_bond_angstrom": 2.067, "share_of_its_oxygens_on_Si": 0.2, "share_of_its_oxygens_on_Hf": 0.75}}, "Si_O_Si_bridges": 42, "oxygens_on_one_Si": 12, "O_O_bonds": 0}, "structure_from_the_learned_potentials": {"cell_angstrom": [10.5, 10.5, 29.0], "elements": "Si Si O O O O Si Si O Si Si Si O O Si O O O O O Si Si Si O Si Si O O Si Si O Si O O O O O Si Si O O O O O O O O O O O Si O Si O O O Si O O O Si O O O O O O O O Si Si O O O O O O O O Hf Hf O Hf Hf O O Hf O O Hf Hf O O O Hf O O O O O O O Hf O O Hf Hf Hf Hf O O Hf Hf O O O Hf Hf O O O O O O Hf O O Hf Hf O O O O Hf O O Hf O O O Hf O Hf O Al O O O O O O O O Al O O O O Sn Sn Sn Al Sn O O Al", "tags": "0101000101110111110101010110000011101111000110111011010110100001100110101222221122222221122112121212111111122221122122211121221212122111112211111111111111111111111111", "positions_angstrom": [[0.085, 1.847, 6.395], [0.997, 8.022, 9.326], [5.733, 1.923, 9.057], [1.533, 2.082, 11.288], [9.48, 2.924, 5.763], [9.494, 8.159, 6.334], [8.336, 3.964, 6.39], [0.688, 1.167, 12.342], [6.788, 7.422, 6.105], [3.129, 2.356, 11.364], [6.865, 1.301, 10.035], [4.972, 10.377, 11.619], [6.843, 3.628, 5.816], [3.045, 6.611, 12.11], [4.37, 7.443, 11.449], [3.413, 2.968, 12.824], [5.624, 6.701, 12.17], [10.379, 0.111, 11.404], [8.656, 5.58, 6.286], [10.146, 8.413, 12.88], [0.212, 9.227, 6.686], [9.549, 4.857, 11.24], [4.4, 2.756, 8.662], [8.782, 4.395, 12.606], [8.275, 7.118, 6.766], [8.908, 7.141, 9.731], [1.23, 8.403, 10.856], [4.267, 8.167, 5.323], [3.259, 9.254, 6.074], [3.869, 7.798, 8.442], [1.657, 8.867, 5.962], [5.261, 3.991, 6.077], [1.118, 2.466, 15.126], [8.438, 5.87, 10.58], [0.348, 9.004, 19.141], [4.216, 2.88, 5.452], [4.261, 8.966, 11.943], [7.214, 0.883, 12.808], [5.806, 6.555, 13.775], [3.637, 3.216, 10.036], [1.594, 2.156, 5.846], [10.28, 0.24, 6.199], [2.362, 7.375, 8.87], [4.641, 7.563, 9.864], [1.737, 0.425, 13.382], [8.092, 7.309, 8.387], [8.319, 1.467, 9.315], [3.866, 0.923, 11.144], [7.149, 1.918, 11.54], [3.715, 9.208, 7.644], [8.395, 5.106, 13.991], [8.869, 8.522, 10.577], [5.203, 6.975, 6.002], [6.737, 5.246, 14.137], [8.313, 3.641, 7.971], [8.112, 10.057, 12.552], [9.385, 9.424, 11.815], [0.012, 2.103, 7.996], [10.409, 6.832, 9.208], [4.516, 6.73, 7.442], [3.172, 1.799, 6.122], [5.078, 5.465, 5.377], [3.427, 1.845, 7.734], [0.342, 5.704, 11.709], [9.767, 3.624, 10.171], [3.462, 0.288, 5.566], [4.916, 3.97, 7.689], [7.686, 1.504, 14.204], [6.159, 10.348, 10.45], [9.313, 2.744, 8.864], [2.845, 6.229, 13.776], [0.502, 9.185, 8.304], [3.016, 2.614, 20.05], [4.371, 4.266, 21.864], [1.894, 2.51, 23.622], [4.703, 6.015, 23.676], [9.953, 2.508, 23.676], [1.894, 6.013, 23.622], [3.166, 4.272, 17.986], [7.088, 8.0, 16.346], [3.26, 9.512, 22.149], [7.143, 9.514, 23.62], [5.848, 7.761, 23.25], [0.597, 4.258, 23.251], [4.371, 0.763, 21.865], [1.843, 7.763, 21.663], [0.596, 7.759, 23.25], [1.6, 7.313, 13.914], [5.633, 7.592, 17.782], [0.599, 0.759, 23.252], [8.511, 9.511, 22.148], [9.164, 6.464, 14.316], [3.141, 7.678, 18.048], [9.623, 0.76, 21.864], [4.336, 5.998, 18.407], [7.093, 7.759, 21.663], [0.621, 0.798, 17.947], [1.894, 9.511, 23.622], [2.915, 9.575, 19.938], [7.145, 6.014, 23.623], [5.714, 9.638, 19.376], [8.312, 8.089, 18.113], [9.662, 2.401, 18.285], [3.538, 2.288, 15.683], [8.509, 9.345, 15.805], [6.94, 7.887, 19.571], [1.645, 4.264, 19.453], [3.26, 6.015, 22.149], [5.846, 0.762, 23.251], [4.702, 9.512, 23.676], [7.141, 2.511, 23.62], [9.883, 9.598, 17.541], [7.428, 0.822, 16.049], [9.954, 6.009, 23.674], [1.843, 4.262, 21.666], [10.066, 2.005, 13.127], [8.51, 2.509, 22.15], [8.51, 6.01, 22.148], [4.7, 2.515, 23.677], [8.133, 9.52, 20.161], [8.137, 3.834, 17.969], [8.267, 0.603, 18.048], [9.621, 4.258, 21.865], [0.567, 2.523, 19.748], [3.26, 2.514, 22.148], [7.093, 0.761, 21.664], [3.02, 5.944, 20.018], [5.845, 4.263, 23.252], [2.017, 0.942, 19.509], [7.091, 4.263, 21.666], [6.038, 9.905, 16.638], [1.843, 0.764, 21.664], [9.622, 7.761, 21.862], [4.282, 9.465, 17.756], [0.499, 9.718, 15.742], [5.731, 5.967, 19.821], [6.885, 4.194, 19.521], [3.231, 9.806, 16.127], [4.372, 7.764, 21.862], [9.953, 9.509, 23.675], [4.486, 2.697, 17.447], [8.261, 5.935, 19.775], [1.777, 7.773, 19.572], [5.841, 2.38, 19.166], [7.228, 4.22, 16.483], [0.56, 6.144, 19.372], [5.679, 4.576, 17.595], [0.117, 4.212, 17.902], [2.284, 4.877, 14.349], [7.8, 5.995, 16.684], [5.685, 0.344, 13.005], [10.414, 7.444, 16.827], [8.668, 3.956, 15.143], [0.982, 7.273, 12.138], [9.294, 1.734, 16.253], [6.48, 7.798, 14.499], [6.339, 2.522, 16.383], [4.308, 6.444, 14.436], [6.991, 0.707, 19.636], [10.332, 7.985, 14.875], [1.986, 0.587, 15.359], [9.795, 2.523, 14.753], [9.471, 6.009, 18.023], [8.302, 2.446, 20.023], [3.653, 0.942, 18.156], [2.655, 3.198, 14.395]]}, "structure_after_r2SCAN": {"cell_angstrom": [10.5, 10.5, 29.0], "elements": "Si Si O O O O Si Si O Si Si Si O O Si O O O O O Si Si Si O Si Si O O Si Si O Si O O O O O Si Si O O O O O O O O O O O Si O Si O O O Si O O O Si O O O O O O O O Si Si O O O O O O O O Hf Hf O Hf Hf O O Hf O O Hf Hf O O O Hf O O O O O O O Hf O O Hf Hf Hf Hf O O Hf Hf O O O Hf Hf O O O O O O Hf O O Hf Hf O O O O Hf O O Hf O O O Hf O Hf O Al O O O O O O O O Al O O O O Sn Sn Sn Al Sn O O Al", "tags": "0101000101110111110101010110000011101111000110111011010110100001100110101222221122222221122112121212111111122221122122211121221212122111112211111111111111111111111111", "positions_angstrom": [[0.085, 1.847, 6.395], [1.005, 8.031, 9.315], [5.733, 1.923, 9.057], [1.596, 2.064, 11.192], [9.48, 2.924, 5.763], [9.494, 8.159, 6.334], [8.336, 3.964, 6.39], [0.74, 1.153, 12.223], [6.788, 7.422, 6.105], [3.178, 2.362, 11.338], [6.88, 1.326, 10.016], [5.054, 10.398, 11.654], [6.843, 3.628, 5.816], [3.091, 6.655, 12.1], [4.427, 7.465, 11.443], [3.427, 3.014, 12.782], [5.668, 6.658, 12.125], [10.406, 0.124, 11.284], [8.656, 5.58, 6.286], [10.194, 8.462, 12.831], [0.212, 9.227, 6.686], [9.598, 4.874, 11.209], [4.4, 2.756, 8.662], [8.855, 4.399, 12.585], [8.275, 7.118, 6.766], [8.914, 7.146, 9.723], [1.259, 8.432, 10.835], [4.267, 8.167, 5.323], [3.259, 9.254, 6.074], [3.869, 7.798, 8.442], [1.657, 8.867, 5.962], [5.261, 3.991, 6.077], [1.212, 2.466, 15.011], [8.46, 5.876, 10.582], [0.476, 9.028, 19.041], [4.216, 2.88, 5.452], [4.383, 8.971, 12.0], [7.295, 0.96, 12.76], [5.868, 6.552, 13.727], [3.674, 3.236, 10.034], [1.594, 2.156, 5.846], [10.28, 0.24, 6.199], [2.362, 7.375, 8.87], [4.65, 7.613, 9.861], [1.764, 0.362, 13.252], [8.092, 7.309, 8.387], [8.334, 1.467, 9.307], [3.935, 0.932, 11.183], [7.165, 1.99, 11.502], [3.715, 9.208, 7.644], [8.483, 5.142, 13.951], [8.858, 8.525, 10.567], [5.203, 6.975, 6.002], [6.815, 5.257, 14.13], [8.313, 3.641, 7.971], [8.187, 10.13, 12.52], [9.421, 9.453, 11.756], [0.012, 2.103, 7.996], [10.418, 6.839, 9.216], [4.516, 6.73, 7.442], [3.172, 1.799, 6.122], [5.078, 5.465, 5.377], [3.427, 1.845, 7.734], [0.385, 5.73, 11.69], [9.798, 3.635, 10.154], [3.462, 0.288, 5.566], [4.916, 3.97, 7.689], [7.823, 1.607, 14.129], [6.221, 10.367, 10.472], [9.313, 2.744, 8.864], [2.896, 6.287, 13.758], [0.502, 9.185, 8.304], [3.189, 2.675, 19.906], [4.53, 4.332, 21.731], [2.054, 2.577, 23.489], [4.863, 6.082, 23.542], [10.113, 2.575, 23.543], [2.054, 6.08, 23.489], [3.298, 4.348, 17.862], [7.231, 8.032, 16.222], [3.42, 9.579, 22.016], [7.303, 9.581, 23.487], [6.008, 7.828, 23.117], [0.756, 4.324, 23.118], [4.53, 0.83, 21.732], [2.003, 7.83, 21.53], [0.756, 7.826, 23.117], [1.65, 7.368, 13.887], [5.773, 7.652, 17.65], [0.759, 0.825, 23.118], [8.671, 9.578, 22.015], [9.219, 6.519, 14.253], [3.284, 7.749, 17.903], [9.783, 0.826, 21.731], [4.477, 6.066, 18.269], [7.253, 7.826, 21.53], [0.738, 0.834, 17.882], [2.054, 9.577, 23.489], [3.057, 9.629, 19.82], [7.304, 6.081, 23.49], [5.852, 9.709, 19.231], [8.428, 8.168, 17.993], [9.812, 2.452, 18.175], [3.653, 2.397, 15.61], [8.678, 9.347, 15.656], [7.065, 7.965, 19.44], [1.796, 4.334, 19.322], [3.419, 6.081, 22.016], [6.006, 0.828, 23.118], [4.862, 9.578, 23.542], [7.301, 2.577, 23.487], [10.004, 9.646, 17.473], [7.553, 0.879, 15.95], [10.114, 6.076, 23.54], [2.003, 4.328, 21.532], [10.15, 2.016, 13.019], [8.67, 2.575, 22.017], [8.67, 6.076, 22.015], [4.86, 2.582, 23.544], [8.271, 9.59, 20.031], [8.27, 3.869, 17.86], [8.389, 0.648, 17.928], [9.78, 4.324, 21.732], [0.738, 2.597, 19.619], [3.42, 2.581, 22.015], [7.253, 0.828, 21.531], [3.181, 6.021, 19.886], [6.005, 4.33, 23.119], [2.179, 1.0, 19.384], [7.25, 4.33, 21.533], [6.198, 9.934, 16.502], [2.003, 0.831, 21.531], [9.781, 7.827, 21.728], [4.429, 9.519, 17.579], [0.651, 9.744, 15.704], [5.879, 6.036, 19.682], [7.024, 4.267, 19.402], [3.413, 9.887, 15.936], [4.532, 7.83, 21.729], [10.113, 9.576, 23.542], [4.603, 2.76, 17.349], [8.427, 5.986, 19.656], [1.937, 7.835, 19.44], [5.987, 2.446, 19.08], [7.35, 4.261, 16.387], [0.718, 6.198, 19.247], [5.811, 4.626, 17.474], [0.252, 4.27, 17.787], [2.323, 4.941, 14.338], [7.929, 6.037, 16.619], [5.782, 0.4, 13.023], [10.537, 7.471, 16.736], [8.786, 3.995, 15.094], [1.034, 7.299, 12.106], [9.434, 1.753, 16.153], [6.547, 7.816, 14.404], [6.467, 2.551, 16.312], [4.376, 6.457, 14.409], [7.12, 0.774, 19.513], [10.376, 8.064, 14.807], [2.084, 0.595, 15.196], [9.872, 2.533, 14.636], [9.617, 6.047, 17.911], [8.465, 2.489, 19.898], [3.799, 0.976, 18.027], [2.719, 3.272, 14.355]]}, "run_times": ["melt and quench of 2 cells with the learned potential PET-MAD, 64 runs (166 atoms): 2,218 to 4,771 s each on 4 vCPUs (AMD EPYC, Intel Xeon).", "r²SCAN relaxation, 128 runs (166 atoms): 93 to 1,556 s each on 16 vCPUs (AMD EPYC, Intel Xeon).", "HSE06 single point, 4 runs (166 atoms): 420 to 564 s each on 16 vCPUs (AMD EPYC)."]}